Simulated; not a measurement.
{"formula": "C5H9Cl4FeN2", "space_group": "P2_1", "property": "orbital make-up of the electronic states", "method": {"name": "r²SCAN+rVV10, with Löwdin's projections of the states", "program": "our DFT code", "known_error": "In our tests on 61 crystals, our DFT code and VASP agreed within 0.05 eV on a centre and 1 point on a share nine times in ten, but another choice of orbitals often changes a share by 10 to 60% of itself, and typically moves a centre by 0.1 eV, or by 0.3 for an early metal's d and 0.7 for a metal's p."}, "notes": ["Our DFT code projects the states on free atoms' orbitals, made orthogonal by Löwdin's method, and our own script averages over energy, so counts and shares are approximate.", "A shell's centre is the mean energy of the middle 80% of its filled states, over all its element's atoms, and its marks are the means around their 10% and 90% points. Its count includes its share of the bonds, so a formally empty shell has one too.", "Energies are from the valence-band top, and states are counted down to −12 eV. A shell may have gaps between its marks, so its centre is a mean and needn't be a level. Weight in a distant band can pull a mark far out, and the centre too.", "The shares of the highest filled and the lowest empty state are means over any states that are degenerate with them. Those within 0.3 eV can differ, since a flatter band nearby can outweigh that state.", "The rest of the states lies in shells that aren't named, such as most elements' outer s, or in no orbital, as between the atoms. Most metals' empty p shells aren't projected on, so their neighbours' counts and shares take in part of that weight.", "The remaining notes are on the crystal's structure and ground state.", "Without a U, the gap in r²SCAN+rVV10 of a compound with moments on an open d shell can be several times too narrow.", "r²SCAN+rVV10 can choose the wrong magnetic order, or give one to a crystal that really has none."], "caution": "Some of these results are doubtful; see the notes after them.", "structure": {"cell": {"a": 6.169, "b": 13.748, "c": 6.452, "beta": 90.01}, "sites": [["N", "2a", 0.0994, 0, 0.1212], ["N", "2a", 0.0636, 0.3975, 0.0793], ["H", "2a", -0.1652, 0.5188, 0.5629], ["H", "2a", 0.0139, 0.1136, 0.3185], ["H", "2a", 0.1823, 0.8852, 0.6864], ["H", "2a", 0.2696, 0.3529, 0.3179], ["H", "2a", 0.1592, 0.2578, 0.1618], ["H", "2a", 0.2971, 0.1008, 0.2673], ["H", "2a", 0.2154, 0.4448, 0.797], ["H", "2a", 0.388, 0.0197, 0.9412], ["H", "2a", 0.3676, 0.3329, 0.0616], ["Fe", "2a", 0.2526, 0.6926, 0.2473], ["C", "2a", 0.1463, 0.0625, 0.2976], ["C", "2a", 0.1321, 0.9186, 0.8297], ["C", "2a", 0.0803, 0.4473, 0.9029], ["C", "2a", 0.2344, -0.0167, 0.956], ["C", "2a", 0.2257, 0.331, 0.1613], ["Cl", "2a", 0.0982, 0.2079, 0.7137], ["Cl", "2a", 0.3278, 0.6771, 0.9148], ["Cl", "2a", 0.4058, 0.8269, 0.3644], ["Cl", "2a", 0.3584, 0.5589, 0.4062]], "relaxed_in": "r²SCAN+rVV10", "starting_structure": "a measured one from the Crystallography Open Database"}, "values": {"filled_shells": {"N 2p": {"electrons_per_atom": 3.1, "centre_eV": -5.76, "lower_mark_eV": -10.7, "upper_mark_eV": -1.2}, "H 1s": {"electrons_per_atom": 0.7, "centre_eV": -5.61, "lower_mark_eV": -10.5, "upper_mark_eV": -3.1}, "Fe 3d": {"electrons_per_atom": 6.0, "centre_eV": -3.59, "lower_mark_eV": -4.5, "upper_mark_eV": -0.8}, "C 2p": {"electrons_per_atom": 2.9, "centre_eV": -4.79, "lower_mark_eV": -8.8, "upper_mark_eV": -0.6}, "Cl 3p": {"electrons_per_atom": 5.5, "centre_eV": -1.57, "lower_mark_eV": -3.4, "upper_mark_eV": -0.5}}, "shares_within_0.3_eV_of_the_valence_band_top_percent": {"C 2p": 49, "Cl 3p": 39, "Fe 3d": 7, "N 2p": 3, "the rest": 1}, "shares_within_0.3_eV_of_the_conduction_band_bottom_percent": {"Fe 3d": 83, "Cl 3p": 16, "the rest": 1}, "shares_of_the_highest_filled_state_percent": {"C 2p": 74, "Cl 3p": 19, "N 2p": 4, "Fe 3d": 2, "H 1s": 1, "the rest": 1}, "shares_of_the_lowest_empty_state_percent": {"Fe 3d": 83, "Cl 3p": 14, "the rest": 2}}, "ground_state": {"method": "r²SCAN+rVV10", "program": "our DFT code", "energy_above_hull_meV_per_atom": 176, "magnetic_order": "antiferromagnetic"}, "notes_on_the_results": {"notes": ["What a shell has below the lowest energy that is counted, as in the 2s bands of N, O and F, is left out, so its count can be short. That limit may run through a band here, so the marks and centres of N 2p and H 1s may depend on it.", "The remaining notes are on the crystal's structure and ground state.", "The crystal's relaxation moved far from the starting structure.", "Its volume ends 9% smaller than in the measured structure from which it began. The calculation leaves out thermal and zero-point expansion."]}, "run_times": {"this_property": ["Our DFT code, r²SCAN+rVV10 single point with density of states (42 atoms, 48 k-points, 324-point k-mesh for the density of states, spin-polarised): 4.0 min on 16 vCPUs (AMD EPYC)."]}}